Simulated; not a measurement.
{"material": "amorphous SiO₂/largely crystalline HfO₂ with an oxide layer of 50% Gd and 50% Ti", "family": "dipole layers between amorphous silica and largely crystalline hafnia", "design": {"dopant": "Gd", "codopant": "Ti", "share": 50}, "added_cations_1e14_per_cm2": {"Gd": 3.63, "Ti": 3.63}, "method": "Learned potentials made this structure. NEP89 quenched the two films, and PET-MAD relaxed them, and then, with every mass set to 25 u, melted the middle of the stack at 5000 K, held it at 3200 K for 4.5 ps, cooled it to 1400 K in 9 ps and then to 100 K, and relaxed it. r²SCAN in VASP at 420 eV (PAW, Γ point, dipole correction) then relaxed it for up to 12 steps, towards 0.12 eV/Å. Atoms tagged 0 stayed where the potentials put them, and those tagged 2 moved as one body. A threshold shift is the vacuum step of a blank, which is the same stack with a layer of HfO₂, less this stack's. The learned potential is poor for open 4f shells, so it melted Y in place of Gd, and only the DFT relaxation tells the two apart. There Gd is trivalent, with its 4f electrons held in the core, so their levels are left out of the gap. Our DFT code has no PAW file of Eu, Gd or Yb with 4f in the core, so VASP calculated these cells. The undoped ones are our DFT code's.", "check_against_measurements": "This method missed its check: for six elements, differences between mean shifts were 0.32 V off, where 0.25 was allowed and predicting no change gives 0.44. That supports a large change's direction, and not its size. The other quantities are unchecked. Measured with Gd alone, in other stacks: about −0.35 V from a cap of unknown dose, though +0.11 V without the gate's silicon overlayer (Caraveo-Frescas et al., Applied Physics Letters, 2012). Measured with Ti alone, in other stacks: about +0.25 V for 1 nm of its oxide (Maeng et al., Applied Physics Letters 96, 082905, 2010).", "limits": "There is no silicon channel, gate metal or fixed charge, and the layer was put at the interface by hand. The potentials have no explicit long-range electrostatics. PET-MAD's energies favour large dipoles more than r²SCAN's do, so it probably exaggerates differences between layers. The slab's free faces can set its gap. The melt's height is fixed by an assumed volume for each oxide, which the added thickness mostly repeats.", "note": "This is one small glass. Its step scatters from glass to glass by 0.6 to 1.2 V, depending on the layer, so only the mean of many is a prediction. A state's shares are of its weight inside VASP's PAW spheres, and another division would give other shares.", "zero_of_the_shifts": "The blank only adds HfO₂ to HfO₂, which should shift nothing, yet its vacuum step lies 0.26 ± 0.05 V from that of the stack with no layer, for an unknown cause. So the zero of these shifts is unsure by about that much, and those from the blank were mostly more negative than the measured ones.", "threshold_shift_of_all_cells_V": {"mean": -0.309, "standard_error": 0.072, "cells": 126, "mean_from_the_stack_with_no_layer": -0.04}, "r2SCAN": {"vacuum_step_hafnia_less_silica_eV": -1.623, "slab_gap_eV": 2.738, "highest_filled_state_shares": {"O": 0.9, "Si": 0.0, "Hf": 0.1, "Gd": 0.0, "Ti": 0.0}, "lowest_empty_state_shares": {"O": 0.1, "Si": 0.01, "Hf": 0.0, "Gd": 0.01, "Ti": 0.88}, "threshold_shift_V": -0.052, "largest_force_left_eV_per_angstrom": 0.185, "dopants": {"Gd": {"effective_coordination_number": 5.42, "oxygen_bond_angstrom": 2.314, "share_of_its_oxygens_on_Si": 0.52, "share_of_its_oxygens_on_Hf": 0.43}, "Ti": {"effective_coordination_number": 4.41, "oxygen_bond_angstrom": 1.888, "share_of_its_oxygens_on_Si": 0.5, "share_of_its_oxygens_on_Hf": 0.55}}, "Si_O_Si_bridges": 39, "oxygens_on_one_Si": 20, "O_O_bonds": 0}, "structure_from_the_learned_potentials": {"cell_angstrom": [10.5, 10.5, 29.0], "elements": "O O O Si O O O Si Si Si O O O O Si O O O O O O O O O O Si Si O O O Si Si O Si O O Si O O O Si Si Si O Si O O Si O O O O O O O O Si O Si O O Si Si O Si O Si Si O Si O O O Hf O O Hf O O Hf O O O Hf O O Hf Hf Hf O O Hf Hf O O O Hf Hf O O O O O O O Hf O Hf Hf Hf O O O O O O O Hf O O Hf O O Hf O Hf O O O Hf Hf O Hf O O O O O O O O Hf Hf O O O Gd O Gd O Ti O O O Gd Ti Ti O Gd O O O O O O Ti", "tags": "1001110110101101100000101001101011100010000010100111001000101100001101112212211111121222211122112122221221111212122211112211211111112121122221211111111111111111111111", "positions_angstrom": [[7.423, 1.154, 12.906], [8.244, 7.063, 5.071], [1.873, 1.411, 6.89], [4.498, 4.257, 11.85], [1.602, 7.722, 10.958], [2.823, 5.705, 9.62], [1.326, 9.439, 7.159], [7.278, 5.446, 11.015], [0.116, 3.126, 9.275], [7.905, 9.722, 8.366], [9.55, 2.873, 13.298], [9.821, 8.393, 6.349], [5.596, 0.184, 14.555], [4.44, 2.951, 12.892], [4.308, 3.884, 6.279], [0.535, 4.899, 12.384], [8.551, 4.689, 11.624], [9.495, 9.501, 8.696], [7.973, 9.884, 5.155], [5.726, 4.216, 5.556], [7.394, 2.097, 5.423], [3.8, 10.243, 7.384], [9.337, 7.521, 13.626], [7.485, 3.846, 7.472], [7.391, 5.663, 9.407], [7.238, 3.66, 5.859], [0.405, 1.994, 6.639], [1.722, 3.348, 9.088], [7.519, 5.391, 14.484], [1.698, 5.361, 7.626], [4.104, 6.145, 13.952], [2.68, 9.256, 8.007], [3.77, 3.578, 10.567], [4.943, 3.229, 14.484], [10.374, 2.752, 10.842], [7.784, 0.582, 7.485], [1.443, 4.853, 6.095], [3.001, 4.612, 5.585], [5.312, 0.112, 11.72], [8.394, 4.509, 5.081], [8.338, 4.94, 8.33], [3.43, 1.327, 7.279], [1.965, 6.646, 8.565], [0.536, 7.417, 8.622], [6.24, 0.095, 13.099], [4.382, 4.26, 7.883], [9.614, 4.375, 9.142], [0.031, 8.687, 7.752], [7.431, 8.528, 7.327], [2.651, 9.729, 9.612], [4.279, 2.361, 15.686], [4.426, 4.732, 14.688], [0.649, 3.451, 6.002], [0.347, 5.81, 5.292], [7.001, 9.53, 9.691], [4.195, 2.248, 6.192], [9.213, 5.822, 5.607], [9.158, 5.789, 7.234], [9.91, 3.837, 12.031], [9.852, 1.128, 5.759], [4.404, 8.348, 10.717], [7.36, 4.341, 15.711], [8.248, 0.815, 5.931], [3.086, 7.684, 7.946], [8.273, 8.459, 5.912], [10.147, 2.132, 8.034], [2.795, 8.772, 11.116], [3.174, 4.169, 9.096], [3.798, 1.894, 8.752], [2.282, 9.681, 13.451], [5.938, 4.169, 16.606], [6.004, 4.53, 11.395], [9.222, 1.149, 21.654], [5.298, 9.986, 22.354], [3.877, 5.722, 17.455], [4.024, 2.843, 23.552], [5.497, 6.306, 22.042], [4.872, 9.756, 19.929], [9.591, 7.937, 21.209], [3.479, 8.388, 19.678], [2.326, 8.209, 17.861], [3.352, 1.041, 17.78], [9.928, 7.894, 18.041], [2.917, 7.869, 23.298], [3.073, 8.381, 12.841], [1.13, 4.519, 21.859], [5.391, 2.773, 22.012], [7.851, 1.106, 23.19], [0.46, 6.515, 21.842], [0.316, 6.727, 15.98], [7.415, 9.516, 20.632], [7.38, 7.215, 13.772], [2.677, 4.522, 23.161], [3.478, 9.824, 23.747], [9.02, 3.924, 21.349], [5.935, 0.915, 17.402], [0.059, 2.717, 22.119], [4.977, 2.711, 17.801], [6.097, 8.254, 22.843], [6.946, 6.094, 23.539], [3.884, 4.426, 21.516], [6.412, 4.492, 21.635], [1.393, 5.435, 18.035], [8.811, 9.627, 23.152], [1.223, 8.464, 22.389], [2.226, 6.635, 16.617], [7.915, 2.019, 19.143], [4.189, 0.285, 16.059], [8.21, 4.02, 19.524], [8.072, 7.728, 22.713], [8.928, 5.984, 19.364], [9.22, 2.776, 23.671], [0.836, 9.135, 13.861], [1.546, 2.852, 23.724], [1.648, 6.278, 23.603], [1.201, 0.86, 22.183], [4.614, 6.48, 19.657], [8.332, 8.134, 19.506], [2.828, 0.034, 14.673], [2.059, 9.894, 19.786], [10.309, 9.956, 21.59], [3.951, 7.896, 21.64], [9.942, 9.881, 19.64], [6.607, 0.486, 19.488], [6.235, 0.163, 23.929], [5.864, 5.856, 17.913], [0.325, 10.369, 17.084], [1.248, 2.314, 20.224], [7.213, 6.976, 21.004], [2.877, 1.408, 19.722], [2.972, 5.196, 19.447], [7.858, 9.925, 18.059], [7.984, 4.42, 23.037], [5.33, 7.122, 14.126], [6.514, 1.045, 21.625], [1.932, 6.74, 20.343], [6.57, 3.104, 14.495], [6.745, 2.859, 23.52], [9.376, 6.152, 23.049], [3.901, 1.047, 21.676], [4.102, 6.134, 23.561], [9.865, 5.749, 17.587], [2.777, 1.242, 23.322], [3.317, 3.36, 18.788], [3.802, 5.598, 12.414], [5.143, 2.01, 19.766], [3.659, 1.242, 10.747], [6.848, 9.095, 12.8], [0.943, 6.93, 12.907], [6.239, 4.297, 19.024], [8.306, 2.011, 14.257], [8.918, 0.63, 15.297], [7.579, 8.412, 15.511], [2.356, 10.386, 11.929], [9.793, 8.935, 15.339], [6.64, 9.108, 16.891], [0.687, 9.278, 18.406], [6.762, 7.666, 18.129], [9.209, 1.553, 17.389], [9.648, 3.744, 18.18], [6.998, 6.948, 11.619], [2.681, 6.573, 14.636], [8.468, 3.124, 15.92], [4.843, 8.987, 16.76], [7.886, 5.475, 16.931], [6.089, 8.76, 11.073]]}, "structure_after_r2SCAN": {"cell_angstrom": [10.5, 10.5, 29.0], "elements": "O O O Si O O O Si Si Si O O O O Si O O O O O O O O O O Si Si O O O Si Si O Si O O Si O O O Si Si Si O Si O O Si O O O O O O O O Si O Si O O Si Si O Si O Si Si O Si O O O Hf O O Hf O O Hf O O O Hf O O Hf Hf Hf O O Hf Hf O O O Hf Hf O O O O O O O Hf O Hf Hf Hf O O O O O O O Hf O O Hf O O Hf O Hf O O O Hf Hf O Hf O O O O O O O O Hf Hf O O O Gd O Gd O Ti O O O Gd Ti Ti O Gd O O O O O O Ti", "tags": "1001110110101101100000101001101011100010000010100111001000101100001101112212211111121222211122112122221221111212122211112211211111112121122221211111111111111111111111", "positions_angstrom": [[7.467, 1.32, 13.024], [8.244, 7.063, 5.071], [1.873, 1.411, 6.89], [4.605, 4.381, 11.773], [1.705, 7.759, 10.944], [2.824, 5.714, 9.616], [1.326, 9.439, 7.159], [7.393, 5.559, 11.007], [0.127, 3.124, 9.272], [7.905, 9.722, 8.366], [9.708, 3.002, 13.313], [9.821, 8.393, 6.349], [6.009, 0.05, 14.853], [4.614, 3.089, 12.835], [4.308, 3.884, 6.279], [0.69, 4.961, 12.312], [8.666, 4.814, 11.633], [9.495, 9.501, 8.696], [7.973, 9.884, 5.155], [5.726, 4.216, 5.556], [7.394, 2.097, 5.423], [3.8, 10.243, 7.384], [9.556, 7.721, 13.568], [7.485, 3.846, 7.472], [7.451, 5.741, 9.395], [7.238, 3.66, 5.859], [0.405, 1.994, 6.639], [1.734, 3.357, 9.095], [7.813, 5.622, 14.526], [1.698, 5.361, 7.626], [4.308, 6.342, 13.818], [2.68, 9.256, 8.007], [3.853, 3.645, 10.536], [5.18, 3.446, 14.377], [10.392, 2.789, 10.848], [7.784, 0.582, 7.485], [1.443, 4.853, 6.095], [3.001, 4.612, 5.585], [5.377, 0.097, 12.002], [8.394, 4.509, 5.081], [8.338, 4.94, 8.33], [3.43, 1.327, 7.279], [1.965, 6.646, 8.565], [0.536, 7.417, 8.622], [6.452, 0.118, 13.27], [4.382, 4.26, 7.883], [9.61, 4.361, 9.131], [0.031, 8.687, 7.752], [7.431, 8.528, 7.327], [2.652, 9.754, 9.589], [4.535, 2.542, 15.552], [4.661, 4.94, 14.561], [0.649, 3.451, 6.002], [0.347, 5.81, 5.292], [7.023, 9.626, 9.72], [4.195, 2.248, 6.192], [9.213, 5.822, 5.607], [9.158, 5.789, 7.234], [10.022, 3.931, 12.009], [9.852, 1.128, 5.759], [4.512, 8.5, 10.639], [7.602, 4.568, 15.725], [8.248, 0.815, 5.931], [3.086, 7.684, 7.946], [8.273, 8.459, 5.912], [10.147, 2.132, 8.034], [2.881, 8.835, 11.057], [3.177, 4.184, 9.086], [3.798, 1.894, 8.752], [2.54, 9.776, 13.419], [6.129, 4.502, 16.512], [6.119, 4.632, 11.347], [9.454, 1.65, 21.422], [5.531, 10.487, 22.123], [4.143, 6.124, 17.335], [4.257, 3.344, 23.32], [5.73, 6.807, 21.81], [5.28, 10.201, 19.886], [9.863, 8.459, 20.962], [3.929, 8.869, 19.365], [2.598, 8.568, 17.666], [3.528, 1.474, 17.669], [10.203, 8.34, 17.852], [3.15, 8.37, 23.067], [3.251, 8.451, 12.764], [1.362, 5.02, 21.627], [5.624, 3.274, 21.78], [8.084, 1.607, 22.958], [0.692, 7.016, 21.61], [0.57, 6.957, 15.86], [7.867, 10.019, 20.419], [7.638, 7.396, 13.738], [2.91, 5.023, 22.93], [3.711, 10.325, 23.515], [9.225, 4.377, 21.121], [6.115, 1.262, 17.314], [0.292, 3.218, 21.887], [5.162, 3.09, 17.674], [6.329, 8.756, 22.612], [7.179, 6.595, 23.308], [4.116, 4.927, 21.285], [6.644, 4.993, 21.403], [1.679, 5.811, 17.941], [9.044, 10.128, 22.921], [1.456, 8.965, 22.157], [2.488, 6.959, 16.505], [8.172, 2.46, 18.955], [4.359, 0.546, 16.114], [8.455, 4.453, 19.279], [8.305, 8.229, 22.482], [9.309, 6.407, 19.271], [9.453, 3.277, 23.44], [1.129, 9.284, 13.954], [1.779, 3.353, 23.492], [1.88, 6.779, 23.371], [1.434, 1.361, 21.952], [4.917, 6.929, 19.506], [8.572, 8.534, 19.284], [3.266, 0.132, 14.544], [2.48, 10.313, 19.569], [10.541, 10.457, 21.359], [4.184, 8.397, 21.409], [10.355, 10.556, 19.368], [6.907, 0.926, 19.315], [6.468, 0.664, 23.698], [6.117, 6.259, 17.786], [0.777, 10.705, 16.848], [1.431, 2.793, 20.006], [7.46, 7.472, 20.775], [3.069, 1.885, 19.594], [3.256, 5.644, 19.347], [8.115, 10.295, 17.855], [8.216, 4.921, 22.806], [5.541, 7.322, 13.978], [6.747, 1.546, 21.394], [2.216, 7.18, 20.166], [6.798, 3.352, 14.454], [6.978, 3.36, 23.288], [9.609, 6.653, 22.818], [4.134, 1.548, 21.444], [4.335, 6.635, 23.329], [10.202, 6.088, 17.513], [3.009, 1.744, 23.091], [3.549, 3.793, 18.654], [3.935, 5.746, 12.313], [5.4, 2.442, 19.58], [3.844, 1.307, 10.789], [7.179, 9.238, 12.784], [1.092, 6.998, 12.936], [6.464, 4.731, 18.917], [8.464, 2.19, 14.309], [9.11, 0.825, 15.336], [7.782, 8.575, 15.451], [2.481, 10.454, 11.889], [10.018, 9.15, 15.38], [6.857, 9.576, 16.68], [1.044, 9.684, 18.244], [7.059, 8.027, 17.965], [9.676, 1.868, 17.399], [10.01, 4.122, 18.065], [7.13, 7.063, 11.612], [2.908, 6.729, 14.56], [8.661, 3.321, 15.937], [5.019, 9.354, 17.111], [8.158, 5.653, 16.999], [6.184, 8.844, 11.142]]}, "run_times": ["melt and quench of 2 cells with the learned potential PET-MAD, 64 runs (166 atoms): 3,699 to 5,642 s each on 4 vCPUs (AMD EPYC).", "r²SCAN relaxation in VASP, 128 runs (166 atoms): 1,316 to 18,866 s each on 16 vCPUs (AMD EPYC, Intel Xeon).", "HSE06 single point in VASP, 4 runs (166 atoms): 1,279 to 2,992 s each on 16 vCPUs (AMD EPYC, Intel Xeon)."]}